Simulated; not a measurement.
{"formula": "Sr2Cu2US5", "space_group": "C2/m", "property": "phonon spectrum", "method": {"name": "harmonic phonons by finite displacements in r²SCAN", "program": "The DFT code for the forces and phonopy 4.13 for the interpolation, with our own scripts for the force constants and sums", "known_error": "Our tests against measurement had no spectrum whose electrons changed their state."}, "notes": ["Wavevectors q are in the reciprocal axes of the conventional cell.", "The vibrations are calculated without spin–orbit coupling, which can shift them with such heavy atoms.", "The remaining notes are on the crystal's structure and ground state.", "A partly filled 5f shell has several states in r²SCAN, and a calculation can end in one that is up to 0.1 eV per atom above the lowest, with another gap and another ranking of the magnetic orders.", "The ground state's moments on uranium are the spins alone, without the orbital moments that spin–orbit coupling brings. The real moments on uranium, and their order, may be quite different, or they may vanish.", "r²SCAN puts the filled 5f levels of uranium too high and the empty ones too low, so the real gap may be much wider than r²SCAN's.", "The ground state's two gaps alone don't show whether spin–orbit coupling has inverted the bands.", "With spin–orbit coupling a gap in r²SCAN is usually too narrow, unless the bands are inverted, so it needn't be nearer the real one than the gap without.", "r²SCAN can choose the wrong magnetic order, or give one to a crystal that really has none."], "caution": "Some of these results are doubtful; see the notes after them.", "structure": {"cell": {"a": 13.061, "b": 3.981, "c": 9.323, "beta": 116.04}, "sites": [["Sr", "4i", 0.1712, 0, 0.6996], ["Cu", "4i", 0.4408, 0, 0.6991], ["U", "2a", 0, 0, 0], ["S", "2d", 0, 0.5, 0.5], ["S", "4i", 0.1551, 0, 0.3065], ["S", "4i", 0.3842, 0, 0.0729]], "relaxed_in": "r²SCAN", "starting_structure": "a calculated one from the Materials Project"}, "values": {"has_imaginary_modes": null, "highest_frequency_cm-1": null, "mean_frequency_cm-1": null, "zero_point_energy_meV_per_atom": null, "vibrational_entropy_J_per_K_mol_atoms": null, "isochoric_heat_capacity_J_per_K_mol_atoms": null}, "ground_state": {"method": "r²SCAN", "program": "dft", "energy_above_hull_meV_per_atom": 0, "magnetic_order": "ferromagnetic", "kind_of_order_is_decided_in_this_method": false}, "notes_on_the_results": {"notes": ["The spectrum isn't settled, since shifts of the atoms by about 0.003 Å changed the energy or the moments by more than harmonic forces allow.", "So the following numbers, which the forces give all the same, don't count as values. They may be far off, and show neither that the crystal is stable nor that it would distort. They were found by frozen waves at 6 distinct wavevectors, interpolated by phonopy from a superlattice that is at least 7 Å across. The lowest mode is 67i cm⁻¹ at q = (1/2, 1/2, 0).", "At Γ the optical modes are at 58, 71, 74, 81, 90, 93, 99, 108, 112, 124, 124, 159, 184, 187, 195, 195, 202, 214, 234, 239, 248, 248, 251, 264, 271, 305 and 340 cm⁻¹. That is without the field of a longitudinal wave, with which the highest is 343 cm⁻¹. The whole spectrum's top is 374 cm⁻¹.", "On the zone's boundary, where a wave doubles the cell, the lowest mode at each point is 67i cm⁻¹ at q = (1/2, 1/2, 0), 52i cm⁻¹ at q = (1, 0, 1/2), 17i cm⁻¹ at q = (1, 0, 0), 38 cm⁻¹ at q = (0, 0, 1/2) and 57 cm⁻¹ at q = (1/2, 1/2, 1/2).", "With every imaginary mode, which is 1.1% of all, taken as a real one of the same size, the sums over the zone give a mean frequency of 168 cm⁻¹, a zero-point energy of 31.3 meV per atom, and at 298 K an entropy of 34.8 and a heat capacity of 23.3 J/(K·mol of atoms).", "The remaining notes are on the crystal's structure and ground state.", "The magnetic order is undecided, since the lowest states are too close to rank with confidence."]}, "run_times": {"this_property": ["r²SCAN single point, 60 runs (spin-polarised): from 4.7 min (10 atoms, 288 k-points) to 16 min (20 atoms, 144 k-points) on 16 vCPUs, summing to 10 h.", "r²SCAN single point, 30 runs (20 atoms, 144 k-points, spin-polarised): 4.8 to 21 min each on 32 vCPUs (AMD EPYC), summing to 5.7 h.", "r²SCAN single point, with its SCF unconverged, 36 runs (20 atoms, 144 k-points, spin-polarised): 12 to 19 min each on 16 vCPUs (AMD EPYC), summing to 9.1 h.", "PBEsol+U single point, 4 runs (10 atoms, spin-polarised): from 10 s (24 k-points, light settings) to 2.5 min (48 k-points) on 4 vCPUs (AMD EPYC), summing to 3.8 min.", "PBEsol+U single point (10 atoms, 192 k-points, spin-polarised): 56 s on 16 vCPUs (AMD EPYC).", "PBEsol+U search for the lowest filling of the orbitals, 2 runs (10 atoms, 16 k-points, spin-polarised, light settings): 16 s to 3.5 min each on 4 vCPUs (AMD EPYC).", "PBEsol+U relaxation, 3 runs (10 atoms, spin-polarised): from 1.8 min (192 k-points, 2 steps) to 3.4 min (108 k-points, 10 steps) on 16 vCPUs (AMD EPYC), summing to 7.0 min.", "PBEsol+U single point with band energies, 2 runs (10 atoms, 192 k-points, spin-polarised): 25 s (bands at 14 k-points) and 57 s (bands at 314 k-points) on 16 vCPUs (AMD EPYC).", "PBEsol+U DFPT permittivity and Born charges with their ground state (10 atoms, 192 k-points, 384-point k-mesh for the field's response in a reduced basis, 1,280-point k-mesh for the sum of the electric susceptibility, spin-polarised): 7.0 min on 16 vCPUs (AMD EPYC).", "phonopy, phonon spectrum and thermal properties from given force constants (10 atoms): 3 s on 4 vCPUs (Intel Xeon).", "Together these used 494 vCPU-hours."]}}